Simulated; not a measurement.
{"film": "amorphous InGaZnO₄ of low density (5.53 g/cm³)", "defect": "one added H", "method": "Plane-wave PAW DFT in VASP 6.6.1, with the potentials In_d, Ga_d_GW, Zn, O and H, at 450 eV, in a periodic amorphous cell of about 72 metal atoms, made self-consistent at the one k-point (¼, ¼, ¼). Each run begins with a rough one in PBEsol, which in a charged cell gives a BRMIX warning, as it starts from neutral atoms. Every run is a single point at a structure that r²SCAN relaxed in our DFT code, in a cell that a learned potential had quenched. A defect's structure is a minimum from a search about one site. It needn't be the lowest there, nor its charge the stable one. The cell has one defect for about 100 O, and a uniform background cancels any charge. Its O are matched to the perfect film's by the least movement, which also names any vacant site, and a distance from the defect is from the nearest of that site and its H. r²SCAN and LAK are meta-GGAs, and HSE06 is a screened hybrid. A shift is a core electron's binding energy, as XPS sees it, less its element's mean in the perfect cell. An initial-state shift has no hole, and is that of the depth of r²SCAN's 1s level, for the metals too. A shift with the hole comes from the cost in total energy of taking an electron from one atom's O 1s, In 3d, Ga 2p or Zn 2p shell and out of the cell, while the valence electrons relax, without spin, and the atoms and the other core electrons are held. That cost less the 1s level's depth is set against its mean over eight O, or two atoms of that metal, drawn at random from the perfect cell, and the difference is added to the initial-state shift. A defect's cell is aligned with the perfect one on the levels of the half of the atoms that lie furthest from the defect. The atoms described are any hydroxyl's O, the nearest metal to any H on metal and, where electrons are trapped, the nearby metal or pair of metals whose spheres gain most s electrons in r²SCAN. Beside an H, those must also match the metals that hold the electrons in our DFT code. If that leaves no O or no metal, the most changed one is added, which is that within 4 Å whose 1s level the defect moves most, up or down. In, Ga and Zn count as bonded to O within 2.65, 2.35 and 2.5 Å, and to H within 2.45, 2.2 and 2.25, and H to O within 1.3.", "film's_making": "The film is modelled by 8 cubic, periodic and stoichiometric cells of 168 atoms, with no surface and no hydrogen of their own. A learned potential cooled each from a melt, at 10 K/ps from 1,900 to 700 K, in a swollen box that it then released, which left it less dense, with wider voids. r²SCAN relaxed the cells to zero pressure, though a cube keeps a shear stress of about 1 GPa, and aged them: it put a vacancy (neutral, and +2) or a proton at each O, or a hydride beside each metal atom, relaxed, undid that and relaxed again, and kept any form that was over 0.04 eV lower with no O–O or metal–metal bond. A wider search can still find lower ones. A sputtered or ALD film isn't made so, and its structure may differ.", "known_errors": "An initial-state shift can have the wrong sign beside a defect: in our first 450 or so defects, r²SCAN's hole added 0.4 to 1.0 eV at a hydroxyl, and took 0.3 to 1.0 eV from a metal with trapped electrons, 0.2 ± 0.1 from a hydride's metal and 0.1 ± 0.2 from an O beside a vacancy. Beside a charged defect that was alone, with no free carriers, the shifts would be roughly 0.2 eV higher for each positive charge and lower for each negative one, which can be 100% of them, and that isn't added. The few drawn atoms leave the zero of the shifts with a hole unsure by about 0.04 eV, or 8% of a shift of 0.5 eV. In five defects' cells, a cutoff of 600 eV or four k-points moved r²SCAN's shifts by at most 0.01 eV, or 2% of their mean size. Between gases, such shifts were within about 5% of those of PySCF with all electrons, though each metal had only two or three gases. No larger cell was tried, and no second code has repeated a film.", "lab_check": "Against hydroxyls' measured O 1s shifts in eight crystalline hydroxides and oxyhydroxides, r²SCAN's were 14% (0.16 eV) off on average, mostly too small, which passes our bar of 25%. LAK's and HSE06's were 12% off. In amorphous InGaZnO₄, ZnGa₂O₄ and ZnAl₂O₄, seven separations of O 1s from a metal's line, less the same in that metal's own oxide, were 92% (0.23 eV) off in r²SCAN, which misses that bar, though the sources themselves scatter by 0.1 to 0.3 eV. The shifts of metal–metal bonds in GaSe and InSe had the right sign and were 33% too small, but are too few for a test. No shift at a vacancy or a hydride was checked.", "series": "XPS shifts: added H atoms in amorphous InGaZnO₄ of low density (5.53 g/cm³)", "cell": {"name": "cell 8, site 85", "atoms_with_no_defect": "In24 Ga24 Zn24 O96", "side_Å": 13.19, "film's_density_g/cm³": 5.53}, "charge": "+1", "hydrogen_is": "a hydroxyl", "atoms_within_4_Å_of_the_defect_or_described_below,_by_their_numbers_in_this_cell,_xyz_in_Å": "H 168: 0.00 0.00 0.00; O 85: 0.37 -0.14 -0.90; O 137: -1.16 0.17 1.75; In 15: -0.18 -2.23 -1.26; In 21: -0.31 1.59 -2.08; O 125: -1.50 2.28 -0.15; O 136: -2.07 -1.77 -0.26; Zn 57: 2.57 0.37 -1.04; Ga 41: -2.70 -0.70 1.16; Ga 28: -0.33 -1.16 2.80; O 131: 1.82 2.08 -1.50; O 72: 1.65 -2.74 -0.25; O 119: 1.52 -1.28 2.53; In 5: -0.86 2.37 2.13; O 117: 3.24 -0.03 0.72; O 164: 0.79 1.53 3.20; O 128: -2.57 1.12 -2.35; Zn 69: 2.92 -1.98 1.00; In 16: 2.63 1.00 2.39; O 162: -1.10 -2.74 2.26; Ga 44: -3.20 1.88 -0.72; O 150: -1.59 -1.65 -3.03; O 80: -3.82 0.25 -0.01; In 12: -3.31 -0.97 -1.94; Zn 56: 1.84 3.52 -0.06; O 153: 0.42 0.83 -3.88", "about_this_form": ["A wider search in r²SCAN has since found a lower form at this site and charge."], "atoms": [{"line": "O 1s of atom 85", "is": "a hydroxyl's O", "neighbours_(and_how_many_O_each_metal_has)": "In at 2.19 Å (6 O), In at 2.20 Å (6 O), Zn at 2.27 Å (4 O); H at 0.981 Å", "from_the_defect_Å": 0.98, "in_the_perfect_film": "Zn at 1.96 Å (4 O), In at 2.05 Å (6 O), In at 2.07 Å (6 O)", "moved_from_there_Å": 0.31, "initial-state_shift_in_r²SCAN_eV": 1.3, "of_which_the_change_from_the_perfect_film_eV": 1.81, "shift_with_the_hole_eV": {"r²SCAN": 1.77, "LAK": 1.92, "HSE06": 1.81}}, {"line": "Zn 2p of atom 57", "is": "the most changed metal within 4 Å", "neighbours": "O at 1.92, 1.92, 1.92 and 2.27 Å; nearest metal Ga at 3.09 Å", "from_the_defect_Å": 2.8, "in_the_perfect_film": "O at 1.95, 1.96, 1.98 and 1.99 Å; nearest metal Zn at 3.07 Å", "moved_from_there_Å": 0.21, "initial-state_shift_in_r²SCAN_eV": 0.31, "of_which_the_change_from_the_perfect_film_eV": 0.63, "shift_with_the_hole_eV": {"r²SCAN": 0.41, "LAK": 0.41, "HSE06": 0.46}}], "other_atoms_within_4_Å": {"columns": "the atom (and its neighbours), its distance from the defect in Å, its initial-state shift in r²SCAN, and the change in that from the perfect film, in eV", "rows": ["O 137 (InGa2) 2.11 0.22 0.30", "In 15 (6 O) 2.57 0.22 0.42", "In 21 (6 O) 2.64 0.20 0.34", "O 125 (In3Ga) 2.73 0.35 0.12", "O 136 (In2Ga2) 2.74 0.03 0.06", "Ga 41 (4 O) 3.02 -0.19 0.12", "Ga 28 (4 O) 3.05 -0.40 0.08", "O 131 (InGaZn2) 3.15 0.44 0.36", "O 72 (InGaZn) 3.21 -0.14 0.13", "O 119 (InGa2Zn) 3.22 0.01 0.07", "In 5 (6 O) 3.30 0.49 0.12", "O 117 (InZn3) 3.32 0.22 0.11", "O 164 (In2Ga) 3.64 0.13 -0.02", "O 128 (In2Ga2) 3.66 0.71 0.11", "Zn 69 (5 O) 3.67 0.06 0.05", "In 16 (5 O) 3.69 0.56 0.03", "O 162 (GaZn2) 3.72 -0.57 0.02", "Ga 44 (4 O) 3.78 0.30 0.08", "O 150 (In3Zn) 3.80 -0.01 0.19", "O 80 (InGa2Zn) 3.83 0.40 0.06", "In 12 (6 O) 3.96 0.43 0.09", "Zn 56 (4 O) 3.97 0.26 0.08", "O 153 (In2Zn) 3.99 -0.13 0.28"]}, "initial-state_shifts_in_r²SCAN_of_the_cell's_95_O_other_than_a_hydroxyl's": {"mean_change_from_the_perfect_film_of_the_13_within_4_Å_eV": 0.14, "greatest_eV": {"here": 1.13, "at_the_same_sites_in_the_perfect_film": 1.15}, "number_over_+0.8_eV": {"here": 3, "at_the_same_sites_in_the_perfect_film": 2}}, "rough_addition_to_the_shifts_beside_the_defect_if_it_were_alone,_with_no_background_or_free_carriers,_as_a_point_charge_in_the_film's_calculated_static_permittivity_eV": 0.23, "mean_seconds_for_one_hole_on_16_vCPUs,_with_the_last_two_starting_from_r²SCAN's_orbitals": {"the start in PBEsol": 376, "r²SCAN": 559, "LAK": 610, "HSE06": 3351}, "run_times": ["r²SCAN ground state, with core levels and field gradients, in VASP, 2 runs (168 to 169 atoms): 633 to 925 s each on 16 vCPUs (AMD EPYC).", "single points with a core hole in r²SCAN, then LAK, then HSE06, in VASP, 2 runs (169 atoms): 4,561 to 5,235 s each on 16 vCPUs (AMD EPYC, Intel Xeon).", "LAK ground state, with core levels and field gradients, in VASP (169 atoms): 767 s on 16 vCPUs (Intel Xeon).", "HSE06 ground state, with core levels and field gradients, in VASP (169 atoms): 3,585 s on 16 vCPUs (AMD EPYC)."]}